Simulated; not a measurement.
{"material": "amorphous SiO₂/largely crystalline HfO₂ with an oxide layer of 50% Ta and 50% Zr, at 10.9×10¹⁴ cations/cm²", "family": "thinner and thicker dipole layers between amorphous silica and largely crystalline hafnia", "design": {"dopant": "Ta", "codopant": "Zr", "share": 50, "cations": 12}, "added_cations_1e14_per_cm2": {"Ta": 5.44, "Zr": 5.44}, "method": "Learned potentials made this structure. NEP89 quenched the two films, and PET-MAD relaxed them, and then, with every mass set to 25 u, melted the middle of the stack at 5000 K, held it at 3200 K for 4.5 ps, cooled it to 1400 K in 9 ps and then to 100 K, and relaxed it. r²SCAN at 500 eV (PAW, Γ point, dipole correction) then relaxed it for up to 12 steps, towards 0.12 eV/Å. Atoms tagged 0 stayed where the potentials put them, and those tagged 2 moved as one body. The undoped stacks' and crystalline oxides' values were calculated beforehand in the DFT code, with the same PAW files. A threshold shift is the vacuum step of a blank, which is the same stack with a layer of HfO₂, less this stack's. The blank's layer has as many cations as this one. What HSE06 adds to the blank is taken from a blank with eight. No cell was tested for whether bonds still join the silica to the hafnia.", "check_against_measurements": "At this dose the method failed its check. With La, Al and Y, mean shifts from the blank were 0.37 V off, where predicting no shift gives 0.29, though the three came out in the measured order. From the stack with no layer, which wasn't the check's zero, they were 0.20 V off. The measured values were interpolated or scaled from other doses, and the other elements and quantities are unchecked at this one. Measured with Ta alone, in other stacks: about +0.1 V from a cap of unknown dose (Sato et al., VLSI Symposium 2008). No measured shift was compared for Zr.", "limits": "There is no silicon channel, gate metal or fixed charge, and the layer was put at the interface by hand. The potentials have no explicit long-range electrostatics. PET-MAD's energies favour large dipoles more than r²SCAN's do, so it probably exaggerates differences between layers. The slab's free faces can set its gap. The melt's height is fixed by an assumed volume for each oxide, which the added thickness mostly repeats.", "note": "This is one small glass. Its step scatters from glass to glass by 0.6 to 1.2 V, depending on the layer, so only the mean of many is a prediction. A state's shares are as the DFT code divides it among the atoms, and another division would give other shares.", "zero_of_the_shifts": "The blank only adds HfO₂ to HfO₂, which should shift nothing, yet its vacuum step lies 0.41 ± 0.05 V from that of the stack with no layer, for an unknown cause. So the zero of these shifts is unsure by about that much, and those from the blank were mostly more negative than the measured ones. This layer's mean shift is negative from the blank and positive from the stack with no layer, so the calculation doesn't show which way it moves a threshold.", "threshold_shift_of_all_cells_V": {"mean": -0.177, "standard_error": 0.065, "cells": 128, "mean_from_the_stack_with_no_layer": 0.232}, "r2SCAN": {"vacuum_step_hafnia_less_silica_eV": -1.544, "slab_gap_eV": 3.874, "highest_filled_state_shares": {"Si": 0.0, "O": 0.95, "Hf": 0.05, "Zr": 0.0, "Ta": 0.0}, "lowest_empty_state_shares": {"Si": 0.0, "O": 0.37, "Hf": 0.31, "Zr": 0.07, "Ta": 0.25}, "threshold_shift_V": 0.839, "largest_force_left_eV_per_angstrom": 0.112, "dopants": {"Ta": {"effective_coordination_number": 5.16, "oxygen_bond_angstrom": 1.954, "share_of_its_oxygens_on_Si": 0.17, "share_of_its_oxygens_on_Hf": 0.5}, "Zr": {"effective_coordination_number": 4.75, "oxygen_bond_angstrom": 2.048, "share_of_its_oxygens_on_Si": 0.38, "share_of_its_oxygens_on_Hf": 0.27}}, "Si_O_Si_bridges": 41, "oxygens_on_one_Si": 14, "O_O_bonds": 0}, "structure_from_the_learned_potentials": {"cell_angstrom": [10.5, 10.5, 31.0], "elements": "Si Si O O Si O Si O O O O O Si O O O Si O O O O Si O O Si O O O O O Si O O O O O O Si O O Si O O O Si O O O O O O Si O Si O O O Si O Si Si O Si Si Si Si Si O Si O Si O O O O Hf O Hf O O Hf O O Hf Hf Hf O Hf Hf O Hf O O O O O O O O Hf Hf O O O Hf Hf O Hf O O O O O Hf O O Hf Hf O O O Hf O O O O O Hf O O O Hf Hf O O O O Hf Hf Hf O O O O Zr O Zr O Zr O Ta O O O Ta Ta O O O O O Zr O Ta O O Ta O O O Zr O O O O O Zr O O Ta O O O", "tags": "111011001010100101001111001110011000111011100111001000000111101000000110222122221111121121111222212122212212221121122211112111211122212211212121111111111111111111111111111111111111111", "positions_angstrom": [[8.454, 8.796, 11.092], [9.783, 3.914, 11.501], [6.961, 9.18, 10.546], [8.092, 8.083, 7.799], [0.171, 2.621, 9.058], [5.304, 8.121, 15.205], [3.524, 4.917, 7.824], [3.116, 3.634, 6.88], [2.03, 8.909, 10.525], [4.098, 6.416, 5.333], [3.87, 2.863, 11.253], [0.769, 2.7, 5.903], [1.641, 8.312, 12.018], [2.774, 8.664, 6.303], [2.64, 6.227, 7.466], [7.775, 1.585, 9.688], [5.498, 5.743, 5.965], [0.119, 3.835, 10.115], [1.29, 6.825, 5.377], [4.812, 10.078, 5.897], [0.55, 7.095, 12.006], [4.334, 4.319, 10.721], [8.485, 4.982, 11.316], [3.776, 0.209, 10.896], [6.309, 0.128, 6.091], [5.06, 5.32, 7.471], [0.452, 6.445, 14.579], [3.748, 5.281, 11.853], [3.479, 4.606, 9.377], [6.863, 2.955, 7.534], [2.055, 2.389, 6.86], [5.298, 1.767, 9.514], [2.852, 7.557, 12.787], [10.346, 6.828, 7.718], [1.585, 2.335, 8.418], [8.13, 5.674, 8.812], [9.263, 7.846, 10.034], [1.154, 9.487, 14.706], [5.587, 1.349, 12.372], [6.619, 6.899, 5.909], [8.981, 1.219, 10.697], [10.304, 1.236, 9.774], [6.536, 6.698, 10.594], [3.594, 10.123, 8.332], [2.75, 7.057, 6.072], [1.158, 9.452, 13.086], [5.99, 4.319, 10.353], [4.506, 8.318, 9.985], [6.418, 1.572, 5.332], [9.166, 7.465, 5.477], [10.23, 9.113, 15.454], [3.431, 10.082, 6.725], [10.021, 4.987, 5.966], [7.791, 7.989, 6.192], [2.642, 0.963, 6.362], [6.151, 4.342, 5.358], [6.517, 0.387, 7.676], [8.441, 3.535, 15.292], [9.047, 10.269, 11.396], [3.412, 9.524, 9.868], [4.711, 1.513, 11.02], [9.66, 3.036, 7.887], [7.27, 5.339, 10.211], [9.029, 7.041, 8.638], [10.364, 6.546, 6.107], [6.956, 3.012, 5.901], [6.589, 1.735, 8.561], [8.534, 3.008, 5.504], [9.867, 3.431, 6.312], [9.152, 2.434, 11.792], [5.808, 8.09, 10.882], [7.341, 9.453, 5.638], [5.988, 7.521, 25.662], [8.38, 9.27, 23.655], [3.18, 0.52, 25.61], [5.373, 4.342, 19.766], [5.659, 2.27, 23.851], [9.797, 0.517, 24.14], [5.987, 0.521, 25.663], [3.131, 9.271, 23.653], [7.171, 6.16, 16.791], [7.035, 10.105, 14.134], [1.535, 9.423, 19.965], [3.345, 2.405, 21.424], [0.098, 2.334, 21.326], [7.132, 9.27, 25.24], [5.753, 0.744, 18.298], [7.564, 2.52, 21.624], [4.546, 7.52, 24.136], [4.512, 6.164, 20.514], [2.755, 9.504, 21.548], [8.792, 4.52, 14.071], [6.977, 9.414, 19.72], [5.659, 5.77, 23.85], [3.13, 2.271, 23.653], [0.738, 0.517, 25.666], [3.13, 5.774, 23.654], [0.113, 0.482, 17.833], [8.428, 4.021, 25.614], [8.401, 5.921, 21.48], [1.883, 5.767, 25.241], [5.987, 4.021, 25.664], [0.408, 9.269, 23.853], [3.152, 5.328, 17.569], [7.133, 5.77, 25.241], [1.883, 2.268, 25.24], [8.285, 10.438, 16.663], [7.132, 2.269, 25.241], [0.738, 4.018, 25.668], [3.178, 4.02, 25.609], [4.224, 0.573, 22.046], [4.467, 9.026, 20.656], [8.38, 2.271, 23.656], [5.6, 7.61, 19.5], [8.993, 7.275, 17.216], [3.18, 7.521, 25.612], [9.796, 7.518, 24.141], [4.547, 4.021, 24.136], [9.72, 0.482, 22.064], [9.451, 3.94, 22.075], [7.141, 7.469, 21.258], [2.797, 5.437, 21.444], [0.408, 5.768, 23.854], [7.815, 6.958, 14.775], [9.565, 6.233, 19.926], [8.86, 2.18, 20.286], [0.407, 2.268, 23.856], [5.536, 0.345, 20.282], [4.347, 4.084, 22.102], [7.033, 0.469, 21.7], [0.74, 7.518, 25.665], [1.884, 9.267, 25.24], [9.796, 4.018, 24.142], [9.696, 7.644, 22.035], [8.429, 7.52, 25.615], [8.429, 0.519, 25.613], [7.029, 4.476, 21.078], [8.344, 9.321, 21.454], [4.547, 0.522, 24.138], [1.739, 0.692, 19.02], [5.658, 9.271, 23.85], [2.966, 0.119, 17.483], [8.38, 5.772, 23.656], [2.213, 8.536, 15.523], [9.438, 6.264, 13.326], [6.364, 5.776, 18.686], [0.328, 6.934, 16.573], [0.524, 5.047, 17.318], [2.18, 5.72, 13.028], [0.941, 2.63, 19.426], [4.362, 1.578, 17.365], [4.912, 0.234, 15.895], [1.771, 0.979, 21.313], [5.096, 3.378, 17.918], [4.044, 4.399, 16.173], [0.511, 7.486, 20.071], [7.213, 2.579, 14.818], [6.65, 8.027, 17.646], [1.012, 7.68, 18.273], [1.492, 5.649, 19.872], [2.009, 7.491, 21.526], [5.876, 1.296, 14.352], [8.124, 4.451, 16.579], [9.977, 0.63, 16.139], [3.635, 1.298, 19.565], [4.533, 2.587, 15.552], [1.78, 4.225, 18.442], [5.699, 2.405, 20.624], [1.142, 0.565, 15.11], [2.956, 4.936, 14.726], [3.949, 8.966, 16.52], [3.323, 3.932, 19.888], [0.31, 4.631, 12.522], [8.341, 7.966, 12.505], [2.617, 2.8, 17.378], [9.494, 8.912, 19.774], [8.26, 9.06, 18.08], [5.552, 8.13, 12.476], [1.713, 3.667, 21.848], [6.665, 8.309, 13.99], [5.52, 5.435, 15.885], [9.587, 2.419, 15.705], [4.156, 8.039, 18.176]]}, "structure_after_r2SCAN": {"cell_angstrom": [10.5, 10.5, 31.0], "elements": "Si Si O O Si O Si O O O O O Si O O O Si O O O O Si O O Si O O O O O Si O O O O O O Si O O Si O O O Si O O O O O O Si O Si O O O Si O Si Si O Si Si Si Si Si O Si O Si O O O O Hf O Hf O O Hf O O Hf Hf Hf O Hf Hf O Hf O O O O O O O O Hf Hf O O O Hf Hf O Hf O O O O O Hf O O Hf Hf O O O Hf O O O O O Hf O O O Hf Hf O O O O Hf Hf Hf O O O O Zr O Zr O Zr O Ta O O O Ta Ta O O O O O Zr O Ta O O Ta O O O Zr O O O O O Zr O O Ta O O O", "tags": "111011001010100101001111001110011000111011100111001000000111101000000110222122221111121121111222212122212212221121122211112111211122212211212121111111111111111111111111111111111111111", "positions_angstrom": [[8.437, 8.881, 10.984], [9.797, 4.005, 11.494], [6.958, 9.206, 10.383], [8.092, 8.083, 7.799], [0.182, 2.66, 9.062], [5.313, 8.482, 15.104], [3.524, 4.917, 7.824], [3.116, 3.634, 6.88], [2.018, 8.998, 10.409], [4.098, 6.416, 5.333], [3.846, 2.871, 11.235], [0.769, 2.7, 5.903], [1.636, 8.42, 11.895], [2.774, 8.664, 6.303], [2.64, 6.227, 7.466], [7.76, 1.648, 9.7], [5.498, 5.743, 5.965], [0.135, 3.885, 10.107], [1.29, 6.825, 5.377], [4.812, 10.078, 5.897], [0.544, 7.215, 11.886], [4.322, 4.331, 10.712], [8.49, 5.035, 11.275], [3.879, 0.189, 10.91], [6.309, 0.128, 6.091], [5.06, 5.32, 7.471], [0.496, 6.708, 14.461], [3.761, 5.319, 11.831], [3.461, 4.605, 9.372], [6.863, 2.955, 7.534], [2.055, 2.389, 6.86], [5.269, 1.803, 9.463], [2.854, 7.677, 12.659], [10.346, 6.828, 7.718], [1.585, 2.335, 8.418], [8.13, 5.674, 8.812], [9.284, 7.902, 9.993], [1.25, 9.803, 14.504], [5.72, 1.502, 12.274], [6.619, 6.899, 5.909], [8.972, 1.305, 10.706], [10.299, 1.292, 9.796], [6.532, 6.721, 10.596], [3.594, 10.123, 8.332], [2.75, 7.057, 6.072], [1.186, 9.62, 12.906], [5.975, 4.339, 10.351], [4.494, 8.302, 9.936], [6.418, 1.572, 5.332], [9.166, 7.465, 5.477], [10.349, 9.506, 15.309], [3.431, 10.082, 6.725], [10.021, 4.987, 5.966], [7.791, 7.989, 6.192], [2.642, 0.963, 6.362], [6.151, 4.342, 5.358], [6.517, 0.387, 7.676], [8.562, 3.859, 15.233], [9.002, 10.342, 11.364], [3.447, 9.547, 9.847], [4.738, 1.554, 10.989], [9.66, 3.036, 7.887], [7.254, 5.358, 10.202], [9.029, 7.041, 8.638], [10.364, 6.546, 6.107], [6.956, 3.012, 5.901], [6.589, 1.735, 8.561], [8.534, 3.008, 5.504], [9.867, 3.431, 6.312], [9.167, 2.519, 11.802], [5.817, 8.133, 10.816], [7.341, 9.453, 5.638], [6.256, 8.15, 25.45], [8.649, 9.898, 23.442], [3.449, 1.149, 25.397], [5.605, 4.893, 19.628], [5.928, 2.899, 23.639], [10.066, 1.146, 23.928], [6.256, 1.15, 25.45], [3.399, 9.9, 23.44], [7.425, 6.553, 16.697], [7.134, 10.323, 14.023], [1.757, 10.019, 19.78], [3.586, 2.993, 21.231], [0.346, 2.952, 21.129], [7.4, 9.898, 25.027], [6.025, 1.287, 18.098], [7.807, 3.106, 21.437], [4.814, 8.149, 23.923], [4.757, 6.741, 20.347], [3.009, 10.106, 21.341], [8.722, 4.814, 13.957], [7.223, 9.969, 19.506], [5.928, 6.398, 23.638], [3.398, 2.9, 23.441], [1.007, 1.146, 25.453], [3.398, 6.402, 23.441], [0.373, 1.018, 17.605], [8.697, 4.65, 25.402], [8.651, 6.501, 21.282], [2.152, 6.396, 25.028], [6.256, 4.65, 25.452], [0.677, 9.898, 23.64], [3.408, 5.861, 17.388], [7.401, 6.398, 25.028], [2.152, 2.897, 25.028], [8.519, 10.939, 16.464], [7.401, 2.898, 25.028], [1.006, 4.647, 25.456], [3.447, 4.649, 25.396], [4.485, 1.175, 21.843], [4.731, 9.61, 20.475], [8.648, 2.9, 23.444], [5.847, 8.169, 19.328], [9.205, 7.703, 17.075], [3.448, 8.15, 25.399], [10.064, 8.147, 23.928], [4.815, 4.65, 23.924], [9.975, 1.106, 21.852], [9.721, 4.572, 21.87], [7.405, 8.063, 21.078], [3.043, 6.044, 21.254], [0.676, 6.397, 23.641], [7.928, 7.304, 14.728], [9.811, 6.825, 19.737], [9.102, 2.817, 20.093], [0.676, 2.897, 23.643], [5.8, 0.915, 20.087], [4.612, 4.68, 21.886], [7.296, 1.048, 21.486], [1.008, 8.147, 25.453], [2.153, 9.896, 25.027], [10.064, 4.647, 23.929], [9.966, 8.261, 21.822], [8.698, 8.149, 25.402], [8.698, 1.148, 25.4], [7.264, 5.061, 20.938], [8.606, 9.907, 21.232], [4.816, 1.15, 23.925], [1.954, 1.285, 18.824], [5.927, 9.9, 23.637], [3.145, 0.631, 17.302], [8.648, 6.401, 23.443], [2.271, 8.845, 15.377], [9.475, 6.489, 13.224], [6.617, 6.299, 18.578], [0.54, 7.443, 16.378], [0.754, 5.573, 17.159], [2.2, 5.847, 12.973], [1.177, 3.212, 19.24], [4.586, 2.049, 17.211], [5.069, 0.598, 15.767], [2.018, 1.579, 21.119], [5.3, 3.887, 17.759], [4.295, 4.824, 16.056], [0.764, 8.079, 19.87], [7.419, 2.777, 14.838], [6.864, 8.497, 17.462], [1.236, 8.246, 18.066], [1.746, 6.246, 19.679], [2.269, 8.099, 21.321], [6.057, 1.562, 14.254], [8.298, 4.79, 16.521], [10.208, 1.094, 15.924], [3.881, 1.825, 19.364], [4.764, 2.986, 15.417], [2.03, 4.798, 18.266], [5.953, 2.972, 20.427], [1.328, 0.893, 14.824], [3.091, 5.242, 14.657], [4.01, 9.401, 16.385], [3.559, 4.503, 19.709], [0.319, 4.751, 12.501], [8.309, 8.088, 12.405], [2.848, 3.326, 17.222], [9.729, 9.483, 19.547], [8.479, 9.535, 17.855], [5.576, 8.307, 12.399], [1.964, 4.275, 21.656], [6.701, 8.548, 13.904], [5.77, 5.848, 15.735], [9.861, 2.888, 15.509], [4.357, 8.564, 18.051]]}, "run_times": ["melt and quench of 2 cells with the learned potential PET-MAD, 64 runs (183 atoms): 2,191 to 5,471 s each on 4 vCPUs (AMD EPYC, Intel Xeon).", "r²SCAN relaxation, 128 runs (183 atoms): 156 to 1,100 s each on 16 vCPUs (AMD EPYC, Intel Xeon).", "HSE06 single point, 4 runs (183 atoms): 549 to 808 s each on 16 vCPUs (AMD EPYC)."]}